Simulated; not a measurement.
{"formula": "Y2Fe3Si5", "space_group": "Ibam", "property": "Bader charges", "method": {"name": "r²SCAN, with Bader's analysis of the density", "program": "our DFT code", "known_error": "In our tests on over 100 crystals, our DFT code's and VASP's mean charges of an element differed by 0.01 e in the median, and by about 0.3 e at most, in perchlorates, where our DFT code's match a calculation with all the electrons."}, "notes": ["Sites are numbered by element in the order of the structure's list, and are given only where an element's atoms differ by 0.05 e or more.", "A range is over the atoms of one site, which the magnetic order or its distortion makes unlike.", "A Bader charge is not an oxidation state: in a salt it's usually smaller, and in an alloy it also counts how the atoms share the space.", "Our own script averages the atoms' charges, and gives any maximum of the density on a bond between two like atoms of a non-metal or metalloid to those atoms.", "Electrons between the atoms, as in an electride, count as an atom's unless the density has a maximum there.", "The remaining notes are on the crystal's structure and ground state.", "r²SCAN puts the magnetic metals Cr, Fe and Co too low in energy beside many of their compounds, so one that has been made can seem unstable, most of all where that element is among its competing phases.", "r²SCAN can give a metal moments that are too large, or that the real one lacks, and can choose the wrong order."], "caution": "The crystal's structure or ground state is in some doubt; see the notes after the results.", "values": {"mean_charges_e": {"Y": 1.66, "Fe": -0.4, "Si": -0.42}, "charges_of_unlike_sites_e": {"Fe1": -0.04, "Fe2": -0.58, "Si1": -0.19, "Si2": -0.37, "Si3": {"from": -0.63, "to": -0.56}}, "mean_basin_volumes_Å3": {"Y": 14.0, "Fe": 13.7, "Si": 16.2}}, "structure": {"cell": {"a": 9.419, "b": 11.824, "c": 5.389}, "sites": [["Y", "8j", 0.232, 0.3638, 0], ["Fe", "4a", 0, 0, 0.25], ["Fe", "8j", 0.089, 0.6428, 0], ["Si", "4b", 0.5, 0, 0.25], ["Si", "8g", 0, 0.2137, 0.25], ["Si", "8j", 0.1725, 0.1002, 0]], "relaxed_in": "r²SCAN", "starting_structure": "a guess, made by putting other elements into another crystal's structure, and relaxing or resizing it with learned potentials"}, "ground_state": {"method": "r²SCAN", "program": "our DFT code", "energy_above_hull_meV_per_atom": 9, "magnetic_order": "antiferromagnetic"}, "notes_on_the_results": {"notes": ["The remaining notes are on the crystal's structure and ground state.", "In its magnetic order, a distortion strains the crystal by up to 0.2% and shifts atoms by up to 0.02 Å, which is averaged out in the structure that is given."]}, "run_times": {"this_property": ["Our DFT code, r²SCAN single point with Bader charges (40 atoms, 180 k-points, spin-polarised): 6.3 min on 16 vCPUs (Intel Xeon)."]}}